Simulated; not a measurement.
{"material": "amorphous Hf₅₉La₄₁ oxynitride with 29% N", "nominal_atomic_percent": {"Hf": 22.98, "La": 15.97, "N": 17.71, "O": 43.35}, "how_its_cells_were_made": "The learned potential PET-MAD-S 1.6 cooled 6 melts of about 101 atoms (starting temperature 4400 to 4500 K) at 97 to 99 K/ps, with its pressure corrected to DFT's, to 45% of their starting temperature, and then to 300 K in a few ps. VASP, in r²SCAN+rVV10 without spin, then relaxed each glass's atoms and volume at 0 K. Springs kept the hot anions from pairing. So fast a quench leaves more disorder than a real glass has, and the composition may really crystallise or unmix.", "cells": 6, "density": {"method": "The volume that VASP's r²SCAN+rVV10 gave after the learned potential's quench.", "known_error": "It was 4% from the measured density (root mean square) in 45 oxide glasses and dense films.", "g_per_cm3": 8.07}, "thermal_conductivity": {"method": "Calculated by the harmonic theory of Allen and Feldman, in r²SCAN+rVV10 without spin, by our plane-wave PAW DFT code. That relaxed each cell's atoms again at its volume, to 0.003 eV/Å, and found its force constants by perturbation theory, at 500 eV and Γ. They were interpolated to 4×4×4 wavevectors, with the long-ranged forces of the Born charges. A mode's diffusivity sums its couplings to the others by the heat flux, and we gave that sum's delta function a Gaussian's standard deviation of 0.91 to 0.96 meV, which is four spacings of the lower half of the modes. The modes have Bose–Einstein statistics, and the structure is frozen at every temperature. Anharmonicity, the long free paths of sound waves, any electrons' heat and a film's interfaces are left out.", "known_error": "It usually reads low, and it failed its check on films. For about 55 bulk oxide glasses at room temperature, it gave a median 0.8 of the measured value, and 0.65 to 1.1 for eight in ten. About a quarter of those were measured as diffusivities, which we multiplied by our own heat capacities. For 19 oxide and nitride films the median was 0.8 too, but that range was 0.5 to 1.6, and it predicted the changes between one laboratory's films no better than assuming none. In–Zn and In–Ga–Zn oxides read 0.45 to 0.75, and no oxide of Hf or Zr could be checked. Other temperatures are nearly unchecked, and the cold values can be much lower still, as Si₃N₄'s was at 100 K.", "numerical_tests": "In tests on three to fourteen oxide cells each, other k-points, a higher cutoff or HSE06 moved the value at 300 K by under 2%. Twice the atoms moved Al₂O₃'s by 2%, and SiO₂'s by −1 ± 8%. VASP's force constants, with our own sum, agreed within 3% in two cells.", "cautions": ["Some of these results are doubtful; see the notes after them."], "at_300_k_w_per_m_k": 0.727, "its_standard_error_over_the_cells": 0.006, "by_cell_at_300_k_w_per_m_k": {"1": 0.728, "2": 0.737, "3": 0.701, "4": 0.737, "5": 0.731, "6": 0.727}, "thermal_diffusivity_at_300_k_mm2_per_s": 0.329, "by_temperature_w_per_m_k": {"100 K": 0.404, "150 K": 0.53, "200 K": 0.62, "250 K": 0.683, "300 K": 0.727, "400 K": 0.779, "500 K": 0.808, "600 K": 0.825}, "notes_on_the_results": {"cautions": ["In cell 3, some interpolated modes away from Γ are imaginary, and are left out."]}}, "minimum_thermal_conductivity": {"method": "Cahill and Pohl's formula, for comparison, with the speeds of sound from Voigt's averages of VASP's r²SCAN+rVV10 elastic constants. For those a learned potential proposed how the ions follow a strain.", "known_error": "For about 75 oxides and nitrides, the value at 300 K was a median 1.0 times the measured one, and 0.7 to 1.6 for eight in ten. Such cells' Young's moduli average about a fifth under the measured ones, so the speeds are probably a tenth low.", "longitudinal_and_transverse_speeds_km_per_s": [4.43, 2.26], "at_300_k_w_per_m_k": 0.76, "at_high_temperature_w_per_m_k": 0.82}, "thermodynamics": {"method": "Our harmonic sums over the same r²SCAN+rVV10 modes of our DFT code, at constant volume.", "known_error": "They weren't checked against measurements. They leave out anharmonicity, expansion, the glass transition and the configurational entropy.", "heat_capacity_j_per_g_k": {"100 K": 0.131, "150 K": 0.185, "200 K": 0.225, "250 K": 0.253, "300 K": 0.274, "400 K": 0.299, "500 K": 0.313, "600 K": 0.322}, "vibrational_entropy_at_300_k_j_per_k_and_mole_of_atoms": 23.4, "zero_point_energy_mev_per_atom": 59.6}, "vibrations": {"method": "Our sums over the same harmonic r²SCAN+rVV10 modes and Allen–Feldman diffusivities of our DFT code, with the cells pooled. A participation ratio is 1 where all atoms share a mode's energy equally.", "known_error": "They weren't checked against measurements. In four cells of various glasses, VASP's wavenumbers agreed within about 5 cm⁻¹ (root mean square). So small a cell describes the lowest band poorly, and overstates a localised mode's participation ratio.", "columns": ["per cent of the modes", "their mean diffusivity in mm²/s", "per cent of the conductivity at 300 K", "their mean participation ratio at Γ", "per cent of the infrared intensity at Γ, by the Born charges of every cell"], "by_wavenumber_per_cm": {"0 to 50": [2.9, 0.71, 7.9, 0.22, 0.3], "50 to 100": [11.0, 0.453, 18.9, 0.27, 1.2], "100 to 150": [12.4, 0.388, 17.9, 0.29, 2.4], "150 to 200": [10.4, 0.3, 11.3, 0.33, 4.3], "200 to 250": [8.2, 0.213, 6.1, 0.33, 7.6], "250 to 300": [6.8, 0.242, 5.4, 0.27, 13.8], "300 to 350": [7.1, 0.288, 6.4, 0.28, 16.8], "350 to 400": [7.0, 0.308, 6.3, 0.29, 14.4], "400 to 450": [6.3, 0.296, 5.1, 0.28, 10.0], "450 to 500": [6.1, 0.302, 4.7, 0.26, 7.6], "500 to 550": [5.9, 0.304, 4.1, 0.27, 7.8], "550 to 600": [4.6, 0.287, 2.8, 0.24, 5.3], "600 to 650": [3.4, 0.256, 1.6, 0.22, 3.2], "650 to 700": [2.7, 0.218, 1.0, 0.18, 1.8], "700 to 750": [2.4, 0.101, 0.4, 0.12, 1.1], "750 to 800": [1.7, 0.044, 0.1, 0.06, 1.3], "800 to 850": [0.7, 0.052, 0.0, 0.04, 0.7], "850 to 900": [0.2, 0.026, 0.0, 0.02, 0.3], "900 to 950": [0.1, 0.027, 0.0, 0.01, 0.2]}}, "dielectric_response": {"method": "Perturbation theory in r²SCAN+rVV10 by our DFT code, on a shifted 2×2×2 mesh, with the ions' part from the harmonic modes at Γ. One soft mode can dominate that part in a cell, so these are medians over every cell.", "known_error": "These weren't themselves checked against measurements. In 356 oxide cells both constants were a median 2% above those of a method in VASP, whose static constant erred by about 25% against measured oxides. That one was 1.6 to 1.8 times too high for five of nine films with much La or Zr, and only 0.4 to 0.6 of the four highest measured constants, those of Nb₂O₅, SrTa₂O₆, LaLuO₃ and a bismuth borate.", "electronic_dielectric_constant": 5.06, "static_dielectric_constant": 24.3, "mean_born_charges_e": {"Hf": 4.52, "La": 4.24, "N": -3.18, "O": -2.67}}, "run_times": ["r²SCAN+rVV10 relaxation, perturbation theory with a field and Allen–Feldman sums in our DFT code, 6 runs (100 to 103 atoms): 941 to 1,214 s each on 16 vCPUs (AMD EPYC)."]}